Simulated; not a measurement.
{"property": "migration barrier of a dopant or an impurity", "host": "HfO2", "host_structure": "monoclinic", "guest": "Ru", "defect": "interstitial Ru", "charge": 1, "unpaired_electrons": 1, "choice_of_charge": "A rough first look in r²SCAN tried the charges +4, +3, +2 and +1. This one was taken as the lowest of those over part of the gap. It needn't be the stable one at a given Fermi level.", "definition": "The highest point of the lowest path that was found on which the guest can travel without end in at least one direction, counted from the defect's lowest form (a form is a relaxed local minimum), at a fixed charge and spin. As for diffusion in equilibrium, the path needn't pass through that form, though a guest that starts there has to get out of it first. The guest may take a host atom's site while that atom stays beside it (within 3.3 Å for the lowest form, unless the path has a lower one, and about 4.7 Å on the way, or 0.3 Å more in the larger cell). It leaves out the energy to form the defect, and any trapping at others.", "method": "Plane-wave PAW DFT in our DFT code, on the host's r²SCAN lattice, with the supercell fixed and all atoms free. Forms were relaxed from many starts and joined by climbing-image elastic bands, in r²SCAN at 420 eV, in 96 sites with one mean-value k-point. The search then went on from its low forms and hops in 240 sites with the Γ point. In all it took 154 relaxations and 101 bands in r²SCAN. r²SCAN's barrier is from single points on the deciding structures, at 520 eV with one mean-value k-point. HSE06's adds to each of those the change from r²SCAN to HSE06 in the 96-site cell, where both relaxed the forms and the bands. HSE06 had no search of its own. The number of unpaired electrons was held, and a path on which it changes could be lower. A charged cell has a uniform background, and no correction, which would nearly cancel in a barrier. There is no zero-point, thermal, spin–orbit or added dispersion term.", "known_errors": "Against measured barriers of interstitials, r²SCAN missed 13 in covalent semiconductors, mostly silicon, by 0.11 eV on average (at worst 0.75 too low); 5 of H, Li and He in TiO₂, SnO₂ and In₂O₃ by 0.42 eV on average (at worst 1.15 too low); and 10 loosely measured ones, most in nitrides, by 0.43 eV on average (at worst 1.15 too low). HSE06 did about as well. None was of a halogen or in HfO₂, ZrO₂ or Al₂O₃, and a measured barrier can include trapping or be along a harder direction. The search can miss a lower form or path. A second one, with other random starts and twice the effort, moved 3 of 97 barriers by over 0.1 eV. VASP, on the same structures, came within 0.02 eV of 18 r²SCAN barriers of closed-shell defects in hosts with a gap, on average, and 0.11 at worst.", "migration_barrier_eV": {"r2SCAN": 3.21, "HSE06": 3.26}, "r2SCAN_barrier_is_for_travel": "within the (1 0 0) plane", "directions": {"about": "These are r²SCAN's as relaxed, and those by extent count from form A. Directions and planes are in the conventional cell, and stand for their equivalents, which together may span more dimensions than one path does. All but the lowest had a lighter search, and so are upper bounds.", "r2SCAN_barriers_by_extent_of_travel_eV": {"within the (1 0 0) plane": 3.22, "in all three dimensions": 3.69}}, "path": {"about": "Structures and energies here are r²SCAN's as relaxed, before the final single points, and energies count from form A. A letter stands for all of a form's copies by symmetry, and a hop may be taken either way. Up to five of the lowest forms are listed, with those on the path. Other atoms than those named may lie well off their sites.", "forms": {"A": {"r2SCAN_energy_eV": 0.0, "is": "Ru between the sites. Nearest to the guest are 4 O at 2.07 to 2.08 Å and 2 Hf at 2.53 Å."}, "B": {"r2SCAN_energy_eV": 0.79, "is": "Ru between the sites. Nearest to the guest are 6 O at 2.03 to 2.47 Å."}, "C": {"r2SCAN_energy_eV": 2.27, "is": "Ru between the sites. Nearest to the guest are 4 O at 1.93 to 2.22 Å."}, "D": {"r2SCAN_energy_eV": 2.31, "is": "Ru between the sites, with a displaced Hf atom 2.6 Å from it. Nearest to the guest are 4 O at 1.94 to 2.23 Å."}, "E": {"r2SCAN_energy_eV": 2.52, "is": "Ru between the sites, with a displaced Hf atom 2.5 Å from it. Nearest to the guest are 4 O at 2.02 to 2.09 Å, 1 O at 2.38 Å and 1 Hf at 2.51 Å."}, "F": {"r2SCAN_energy_eV": 2.53, "is": "Ru between the sites, with a displaced Hf atom 2.5 Å from it. Nearest to the guest are 4 O at 1.98 to 2.14 Å and 1 Hf at 2.48 Å."}}, "hops": [{"hop": 1, "between": ["B", "A"], "largest_moves": "Ru by 1.2 Å", "r2SCAN_energies_along_it_eV": [0.79, 0.78, 1.05, 0.34, 0.0]}, {"hop": 2, "between": ["B", "F"], "largest_moves": "Hf by 1.6 Å and Ru by 1.5 Å", "r2SCAN_energies_along_it_eV": [0.79, 0.83, 2.16, 3.22, 3.21, 2.96, 2.53], "is_the_highest": true, "its_moments_or_occupations_change_on_the_way": true}, {"hop": 3, "between": ["F", "C"], "largest_moves": "Ru by 1.9 Å", "r2SCAN_energies_along_it_eV": [2.53, 2.77, 3.05, 2.85, 2.49, 2.32, 2.27]}, {"hop": 4, "between": ["B", "C"], "largest_moves": "Ru by 1.4 Å and Hf by 1.3 Å", "r2SCAN_energies_along_it_eV": [0.79, 1.24, 1.77, 2.11, 2.57, 2.27]}], "a_sequence_of_hops_that_repeats": [1, 2, 3, 4, 1], "at_the_highest_saddle": "Nearest to the guest are 4 O at 2.01 to 2.22 Å, 1 Hf at 2.41 Å and 1 O at 2.51 Å."}, "r2SCAN_as_relaxed_by_sites_in_the_supercell_eV": {"96": 3.24, "240": 3.22, "96, for the larger cell's form and saddle": 3.23}, "structures": {"about": "The cells are the host's r²SCAN ones. The atoms are those within 4.5 Å of the guest, in Å from it, as r²SCAN relaxed them. The saddle needn't lie beside the lowest form.", "space_group": "P2_1/c (14)", "conventional_cell_ang": [[5.114, 0.0, 0.0], [0.0, 5.182, 0.0], [-0.871, 0.0, 5.223]], "supercell_ang": [[-3.373, 10.363, -10.446], [3.373, 10.363, 10.446], [14.471, 0.0, 5.223]], "lowest_form": ["Ru 0.00 0.00 0.00", "O 0.55 1.78 -0.90", "O -0.55 -1.78 0.90", "O 0.06 -0.93 -1.86", "O -0.05 0.93 1.86", "Hf -1.88 -0.21 1.68", "Hf 1.88 0.21 -1.68", "O 2.35 -1.27 -0.14", "O -2.34 1.27 0.14", "Hf -1.26 -2.40 -1.06", "Hf 1.27 2.41 1.06", "O -2.87 -1.27 -0.05", "O 2.87 1.27 0.05", "Hf 1.26 -2.84 1.10", "Hf -1.26 2.84 -1.10", "O -1.85 1.33 -2.48", "O 1.85 -1.32 2.48", "O 0.48 -3.44 -0.79", "O -0.48 3.45 0.79", "O -0.98 -0.85 3.47", "O 0.98 0.86 -3.47", "Hf -3.45 0.21 -1.50", "Hf 3.45 -0.21 1.50", "O -2.34 -1.32 -2.68", "O 2.34 1.32 2.69", "Hf -0.78 -0.21 -3.71", "Hf 0.78 0.21 3.71", "O 2.81 -1.33 -2.77", "O -2.81 1.33 2.77", "O -3.34 -1.38 2.57", "O 3.34 1.39 -2.57"], "highest_saddle": ["Ru 0.00 0.00 0.00", "O -1.56 0.52 1.16", "O -0.77 0.92 -1.63", "O 1.81 0.30 -0.99", "O 0.99 0.70 1.86", "Hf -0.43 2.29 0.64", "O 0.61 -1.90 1.52", "O 1.10 -2.12 -1.09", "Hf 2.37 -0.99 0.60", "Hf 0.50 -0.55 -2.53", "O -1.71 -2.35 -0.10", "Hf -0.47 -0.47 2.90", "Hf -2.98 -0.92 0.66", "O -1.26 -1.63 -2.76", "O 0.99 3.19 -0.87", "Hf 0.01 -3.50 0.17", "O -1.81 3.11 -0.39", "O -2.14 -1.60 2.49", "O -3.55 0.58 -0.78", "Hf 2.60 2.07 -1.94", "O 0.80 3.32 1.79", "Hf -2.51 2.11 -2.05", "O 2.02 0.66 -3.48", "O 3.97 0.19 0.94", "O -1.68 0.93 3.69", "O 2.99 -1.59 2.53", "O 3.44 -2.48 -0.11", "Hf 1.83 2.13 3.30", "O -0.34 0.20 -4.33", "O 3.38 2.75 -0.08", "O -1.87 3.28 2.24", "Hf -2.46 -3.06 -1.97", "O 1.55 -2.04 -3.68"]}, "warnings_in_any_run_including_those_set_aside": {"cutoff_below_recommended": "The cutoff of 420 eV is below the recommended 500 eV.", "changed_orbitals": "An atom's p, d or f electrons moved to other orbitals or atoms between two SCF runs.", "lost_moment": "An atom or the cell lost its initial magnetic moment.", "changed_spin": "The magnetic moment of an atom or the cell changed by 0.7 Bohr magnetons between two SCF runs.", "neb_electronic_states": "The barrier may be based on energies from two different electronic states.", "barrier_in_doubt": "The barrier may be inaccurate.", "neb_end_point": "The last end point is at least 2.226 eV higher than another geometry on the same side of the energy maximum, so the barrier from this end point is underestimated."}, "run_times": ["a first look at one charge, with several r²SCAN relaxations side by side, in our DFT code (97 atoms): 1,041 s on 16 vCPUs (AMD EPYC).", "a stretch of the search, which is many r²SCAN relaxations and elastic bands, in our DFT code, 13 runs (97 to 241 atoms): 6,052 to 7,412 s each on 16 vCPUs (AMD EPYC).", "r²SCAN single point, in our DFT code, 2 runs (97 atoms): 32 to 33 s each on 16 vCPUs (AMD EPYC).", "r²SCAN single point, at the higher cutoff and on the finer mesh, in our DFT code, 3 runs (241 atoms): 319 to 373 s each on 16 vCPUs (AMD EPYC).", "relaxations in r²SCAN and then in HSE06, in our DFT code (97 atoms): 347 s on 16 vCPUs (AMD EPYC).", "elastic bands in r²SCAN and then in HSE06, with their ends' relaxations, in our DFT code, 2 runs (97 atoms): 3,706 to 4,681 s each on 16 vCPUs (AMD EPYC).", "HSE06 single point, in our DFT code (97 atoms): 310 s on 16 vCPUs (AMD EPYC)."]}